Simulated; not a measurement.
{"material": "AlN with Lu on 16.7% of the cation sites, as a (0001) film at +2% biaxial strain", "series": ["AlN with 8 X on cation sites, in a cell of 48 formula units, as a film at +2% strain: the element X changes", "AlN with n Lu on cation sites, in a cell of 48 formula units, as a film at +2% strain: the number n changes", "AlN with 8 Lu on cation sites, in a cell of 48 formula units, as a film: the strain changes"], "method": "Plane-wave PAW DFT in our DFT code, with static nuclei, in a neutral periodic cell of 48 formula units, Al40Lu8N48. Structures were searched with the learned potential PET-MAD, which also proposed the steps, and relaxed on r²SCAN+rVV10's forces at the k-point (¼, ¼, ¼). Values in r²SCAN, PBEsol and LDA are each relaxed again in that functional, on its own lattice, and HSE06's are single points on the r²SCAN+rVV10 structures. Energies, gaps and charges are taken on four k-points that include Γ, after a search for lower electronic states, which also tries spin in the main method, and in the others if the gap is narrow. A gap is between the last filled and the first empty level there, a defect's included. The smooth cutoff is centred at 570 eV, or 510 eV in HSE06. The film is a bulk cell with no surfaces, whose plane is held at this strain from the same composition's stress-free wurtzite phase (positive is tensile). Its height is free. The cations are in one fixed quasi-random arrangement. VASP 6.6.1 repeated the r²SCAN+rVV10 points at (¼, ¼, ¼) and 600 eV. Coordinations are Hoppe's effective ones, with their weighted bond lengths. The layered structure is the wurtzite's own cell, relaxed with each column's mean buckling held at zero, so it needn't be a minimum. Two cells' levels are lined up by the mean electrostatic potential at their N atoms. There is no vibrational, surface or interface energy.", "known_errors": ["The checks against measurements give mean differences, for r²SCAN+rVV10 unless another method is named. Our marks were set beforehand. A value's is in brackets, and changes between compositions or stresses have to be within 50% of their size, with 80% going the right way.", "The lattice constant a, against AlScN and GaScN films: 0.8% off on 13 values (mark 1%); the changes are 31% off; 9 of 9 go the right way. This met our marks.", "The ratio c/a, against AlScN, AlBN, GaScN and ZnMgO films: 0.9% off on 20 values (mark 1.5%); the changes are 33% off; 12 of 12 go the right way. This met our marks.", "The HSE06 gap, against AlScN, AlBN, AlYN and ZnMgO films: 12% off on 13 values (mark 10%); the changes are 39% off; 7 of 8 go the right way. This missed our marks.", "The dopant's share past which rock salt is lower than wurtzite, against where it first appears in films: 33% off on 4 values (mark 25%). This missed our marks. It's 49% against 35 to 40% in AlScN, 37% against 58% in ZnMgO, and 19% against 30% in AlCrN.", "Other dopants weren't checked, nor the effects of vacancies or strain.", "VASP's r²SCAN+rVV10 differs by 1% on 7 energies (of 339 meV per formula unit on average).", "In undoped crystals, on 33 energies (of 350 meV per formula unit on average), the differences from the RPA are 3% for r²SCAN+rVV10, 5% for r²SCAN, 9% for PBEsol, 6% for LDA and 4% for HSE06.", "A doped cell's stress-free phases are searched twice, the second time harder. So a lower form may remain.", "Another quasi-random arrangement of the dopants changed 36 energies between phases by 5% on average, and 27 meV per formula unit at most."], "energy_over_the_wurtzite_phase_meV_per_formula_unit": {"layered hexagonal (held flat)": {"r²SCAN+rVV10": 250.1, "r²SCAN": 257.9, "PBEsol": 212.2, "LDA": 212.2, "HSE06": 258.6, "r²SCAN+rVV10 in VASP": 254.4, "methods_agree_on_the_sign": "yes"}}, "lowest_of_these": {"r²SCAN+rVV10": "wurtzite", "r²SCAN": "wurtzite", "PBEsol": "wurtzite", "LDA": "wurtzite", "HSE06": "wurtzite", "r²SCAN+rVV10 in VASP": "wurtzite"}, "changes": {"from": "AlN with Lu on 16.7% of the cation sites, as a (0001) film at 0% biaxial strain", "the layered hexagonal (held flat) phase's energy over the wurtzite phase's, in meV per formula unit": {"r²SCAN+rVV10": -131.3, "r²SCAN": -128.8, "PBEsol": -128.0, "LDA": -133.6, "HSE06": -128.8, "methods_agree_on_the_sign": "yes"}, "the wurtzite phase's gap, in eV": {"r²SCAN+rVV10": -0.31, "r²SCAN": -0.31, "PBEsol": -0.33, "LDA": -0.33, "HSE06": -0.35, "methods_agree_on_the_sign": "yes"}, "the wurtzite phase's last filled and first empty levels, in eV": {"HSE06": [0.21, -0.13]}}, "phases": {"wurtzite": {"search": "PET-MAD relaxed 17 starts, of which 17 kept this phase, and r²SCAN+rVV10 refined 1.", "r²SCAN+rVV10": {"a_A": 3.271, "c_A": 4.959, "c_over_a": 1.516, "mean_u": 0.3945, "least_and_most_buckling_of_a_column_A": [0.2, 0.61], "volume_per_cation_site_A3": 22.98, "by_element": {"Al": {"coordination": 4.0, "bond_A": 1.92, "bader_charge_e": 2.49}, "Lu": {"coordination": 4.1, "bond_A": 2.174, "bader_charge_e": 1.95}, "N": {"coordination": 3.8, "bond_A": 1.939, "bader_charge_e": -2.4}}, "mean_stress_in_the_plane_GPa": 7.0}, "r²SCAN": {"a_A": 3.276, "c_A": 4.97}, "PBEsol": {"a_A": 3.278, "c_A": 4.953}, "LDA": {"a_A": 3.252, "c_A": 4.908}, "gap_eV": {"r²SCAN+rVV10": 3.84, "r²SCAN": 3.86, "PBEsol": 3.18, "LDA": 3.42, "HSE06": 4.57}}, "layered hexagonal (held flat)": {"r²SCAN+rVV10": {"a_A": 3.271, "c_A": 4.457, "c_over_a": 1.362, "mean_u": 0.5, "least_and_most_buckling_of_a_column_A": [0.0, 0.0], "volume_per_cation_site_A3": 20.65, "by_element": {"Al": {"coordination": 3.8, "bond_A": 1.887, "bader_charge_e": 2.52}, "Lu": {"coordination": 4.7, "bond_A": 2.136, "bader_charge_e": 1.91}, "N": {"coordination": 3.7, "bond_A": 1.91, "bader_charge_e": -2.41}}, "mean_stress_in_the_plane_GPa": -16.2}, "r²SCAN": {"a_A": 3.276, "c_A": 4.472}, "PBEsol": {"a_A": 3.278, "c_A": 4.447}, "LDA": {"a_A": 3.252, "c_A": 4.398}, "gap_eV": {"r²SCAN+rVV10": 2.59, "r²SCAN": 2.64, "PBEsol": 2.11, "LDA": 2.04, "HSE06": 3.37}, "last_filled_and_first_empty_levels'_shifts_from_the_wurtzite_phase_eV": {"HSE06": [1.26, 0.05]}}}, "r²SCAN+rVV10_structure_of_the_wurtzite_phase": {"cell_A": [[9.814, 0.0, 0.0], [0.0, 11.332, 0.0], [0.0, 0.0, 9.918]], "fractional_positions": {"Al": "0.0026 0.0008 0.0010; 0.1629 0.2470 0.9993; 0.9979 0.1620 0.2506; 0.1599 0.4084 0.2480; 0.9934 0.0005 0.5022; 0.1571 0.2503 0.5010; 0.9977 0.1663 0.7505; 0.1606 0.4101 0.7540; 0.0085 0.5044 0.9971; 0.1578 0.7555 0.0022; 0.0039 0.6736 0.2519; 0.1554 0.9222 0.2487; 0.9946 0.4987 0.5071; 0.1539 0.7573 0.5033; 0.9960 0.6682 0.7506; 0.1585 0.9220 0.7548; 0.3281 0.9995 0.0044; 0.4996 0.2506 0.0053; 0.3292 0.1735 0.2467; 0.5059 0.4021 0.2531; 0.5051 0.2431 0.4971; 0.3297 0.1600 0.7540; 0.3305 0.4898 0.0122; 0.4973 0.7540 0.9982; 0.5063 0.9248 0.2542; 0.5109 0.7549 0.5087; 0.4981 0.9193 0.7502; 0.8343 0.2494 0.9965; 0.6705 0.1603 0.2553; 0.6749 0.9979 0.5053; 0.8340 0.2499 0.5055; 0.6685 0.1660 0.7464; 0.8399 0.4188 0.7557; 0.6632 0.4983 0.9975; 0.8454 0.7512 0.9992; 0.8392 0.9198 0.2548; 0.6778 0.5008 0.5097; 0.8352 0.7498 0.5058; 0.6768 0.6725 0.7550; 0.8421 0.9145 0.7485", "Lu": "0.3302 0.0023 0.4864; 0.5031 0.4068 0.7416; 0.3282 0.6724 0.2362; 0.3280 0.4936 0.4785; 0.3277 0.6706 0.7456; 0.6692 0.0006 0.9881; 0.8407 0.4136 0.2407; 0.6695 0.6714 0.2413", "N": "0.9977 0.0040 0.1928; 0.1588 0.2462 0.1908; 0.9956 0.1638 0.4453; 0.1359 0.4057 0.4372; 0.9982 0.0049 0.6940; 0.1633 0.2457 0.6962; 0.9985 0.1653 0.9422; 0.1665 0.4118 0.9473; 0.0234 0.5154 0.1861; 0.1483 0.7668 0.1901; 0.9976 0.6636 0.4465; 0.1420 0.9130 0.4380; 0.0020 0.5005 0.7009; 0.1427 0.7641 0.6939; 0.0031 0.6658 0.9410; 0.1652 0.9198 0.9480; 0.3306 0.0045 0.2063; 0.5039 0.2402 0.1973; 0.3290 0.1912 0.4366; 0.5265 0.4059 0.4518; 0.3269 0.9965 0.7050; 0.4970 0.2219 0.6860; 0.3322 0.1662 0.9493; 0.4947 0.4150 0.9586; 0.3342 0.4745 0.2121; 0.5001 0.7748 0.1844; 0.3324 0.6893 0.4657; 0.5216 0.9124 0.4456; 0.3147 0.4883 0.6936; 0.5205 0.7591 0.6993; 0.3285 0.6611 0.9751; 0.4796 0.9115 0.9393; 0.6718 0.9997 0.2067; 0.8330 0.2297 0.1877; 0.6722 0.1623 0.4490; 0.8342 0.4154 0.4601; 0.6726 0.9989 0.7055; 0.8337 0.2521 0.6981; 0.6650 0.1875 0.9357; 0.8388 0.4188 0.9539; 0.6506 0.4898 0.1855; 0.8533 0.7619 0.1899; 0.6702 0.6648 0.4601; 0.8346 0.9144 0.4496; 0.6865 0.5104 0.7028; 0.8369 0.7518 0.6971; 0.6697 0.6695 0.9533; 0.8554 0.9083 0.9377"}}, "run_times": ["one phase's search with PET-MAD, and its r²SCAN+rVV10 relaxations in our DFT code (96 atoms): 242 s on 4 vCPUs (AMD EPYC).", "one phase's search with PET-MAD, and its r²SCAN+rVV10 relaxations in our DFT code (96 atoms): 133 s on 8 vCPUs (AMD EPYC).", "one phase's r²SCAN+rVV10 relaxations in our DFT code as a clamped film, with starts and steps from PET-MAD (96 atoms): 136 s on 8 vCPUs (Intel Xeon).", "one route's r²SCAN+rVV10 relaxations and elastic bands in our DFT code, with starts and steps from PET-MAD (96 atoms): 448 s on 8 vCPUs (AMD EPYC).", "r²SCAN+rVV10 single points in our DFT code, with a search for lower electronic states and Bader charges (96 atoms): 335 s on 8 vCPUs (Intel Xeon).", "the phases, bands and saddle relaxed again in r²SCAN, in our DFT code, with steps from PET-MAD (96 atoms): 905 s on 8 vCPUs (Intel Xeon).", "r²SCAN single points in our DFT code, with a search for lower electronic states (96 atoms): 77 s on 8 vCPUs (Intel Xeon).", "the phases, bands and saddle relaxed again in PBEsol, in our DFT code, with steps from PET-MAD (96 atoms): 376 s on 8 vCPUs (Intel Xeon).", "PBEsol single points in our DFT code, with a search for lower electronic states (96 atoms): 54 s on 8 vCPUs (Intel Xeon).", "the phases, bands and saddle relaxed again in LDA, in our DFT code, with steps from PET-MAD (96 atoms): 427 s on 8 vCPUs (Intel Xeon).", "LDA single points in our DFT code, with a search for lower electronic states (96 atoms): 84 s on 8 vCPUs (AMD EPYC).", "HSE06 single points in our DFT code, with a search for lower electronic states (96 atoms): 26 s on one H100."]}